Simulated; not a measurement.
{"formula": "Na2MnI2Cl2", "space_group": "C2/m", "property": "effective masses", "method": {"name": "r²SCAN+U+rVV10 without spin–orbit coupling or phonons, as the bare bands' conductivity masses, averaged over each edge's carriers at 300 K", "program": "The DFT code and BoltzTraP2 26.3.1", "known_error": "We have no test on magnets, whose masses depend strongly on the functional and the U."}, "notes": ["A carrier's mass is the harmonic mean over directions.", "The distance to the next band is the least at one k-point, among the states within 0.1 eV of the edge.", "The masses are averaged over magnetic domains.", "Spin–orbit coupling on its heavy atoms can change the masses markedly.", "The moments are held in their order, which a real crystal may have lost at 300 K. Another order, even of nearly the same energy, can halve or double a heavy mass.", "Values are capped at 50 mₑ. A heavier mass is only rough, and the interpolation's noise can make it far too light.", "These masses can depend strongly on the U, and with the same U two codes differed by a quarter in one of our tests. Real carriers in such a crystal may hop as small polarons, which are left out.", "The remaining notes are on the crystal's structure and ground state.", "In our tests on five chlorides and bromides, the gap in r²SCAN with a U was up to 1.5 eV too narrow.", "With spin–orbit coupling a gap in r²SCAN+U+rVV10 is usually too narrow, so it needn't be nearer the real one than the gap without.", "r²SCAN+U+rVV10 can choose the wrong magnetic order, or give one to a crystal that really has none."], "values": {"electron_mass_mₑ": 3.0, "electron_masses_by_direction_mₑ": {"along b": 1.1, "at 9° from a": 13, "at 9° from the normal to the ab plane": "over 50"}, "electron_density_of_states_mass_mₑ": 5.4, "effective_density_of_conduction_states_at_300_K_per_cm3": 3.1e+20, "distance_to_the_next_conduction_band_of_its_spin_eV": 0.16, "hole_mass_mₑ": 1.3, "hole_masses_by_direction_mₑ": {"along b": 0.49, "at 2° from a": 5.8, "at 2° from the normal to the ab plane": 26}, "hole_density_of_states_mass_mₑ": 3.3, "effective_density_of_valence_states_at_300_K_per_cm3": 1.5e+20, "distance_to_the_next_valence_band_of_its_spin_eV": 0.21}, "structure": {"cell": {"a": 14.189, "b": 4.255, "c": 7.168, "beta": 112.06}, "sites": [["Na", "4i", 0.236, 0, 0.7238], ["Mn", "2a", 0, 0, 0], ["I", "4i", 0.4078, 0, 0.1709], ["Cl", "4i", 0.1505, 0, 0.313]], "relaxed_in": "r²SCAN+U+rVV10 (U = 1.7 eV on Mn)", "starting_structure": "a calculated one from the Alexandria database"}, "ground_state": {"method": "r²SCAN+U+rVV10", "program": "dft", "energy_above_hull_meV_per_atom": 42, "magnetic_order": "antiferromagnetic"}, "notes_on_the_results": {"notes": ["Electrons: 1.08 mₑ along b, 13.1 at 9° from a and 68 at 9° from the normal to the ab plane, with a harmonic mean of 2.96. Their density-of-states mass, with all bands and valleys, is 5.36 mₑ. At the edge's own wavevector, the next band of its spin lies 0.26 eV higher. Among the states within 0.1 eV of the edge, that vertical distance falls to about 0.16 eV.", "The magnetic cell is twice as large as the crystal's primitive cell. That folds the bands, so the next band can be the same one, brought from another wavevector."]}, "run_times": {"this_property": ["r²SCAN+U+rVV10 single point with band energies, 5 runs (14 atoms, 120 k-points, spin-polarised): from 37 s (bands at 61 k-points) to 83 s (bands at 280 k-points) on 16 vCPUs (Intel Xeon), summing to 5.3 min.", "BoltzTraP2, band interpolation and Boltzmann transport (14 atoms, 18 bands, 579 irreducible k-points): 9 s on 4 vCPUs (AMD EPYC).", "Together these used 85 vCPU-minutes."]}}